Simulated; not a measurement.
{"formula": "CaSc2O4", "space_group": "Cmcm", "property": "self-trapping of a carrier as a small polaron", "of": {"carrier": "electron"}, "method": {"name": "r²SCAN supercell at one k-point, searched from several distortions in PBEsol, with the carrier's self-interaction avoided by taking its energy from an orbital of the distorted, neutral cell and its forces from a run with a twentieth of it, and corrected for the cell's size", "program": "VASP 6.6.1, with our DFT code for the permittivities, and pydefect 0.10.1 for the correction", "known_error": "In 34 cases in oxides and halides, of which only three were free holes, it agreed with measurement on whether a carrier traps itself."}, "notes": ["A starting distortion around a single atom was calculated for Sc, and for no other element.", "Only a few of the crystal's bonds and sites were distorted, so a trap elsewhere isn't ruled out.", "The remaining notes are on the crystal's structure and ground state.", "The gap in r²SCAN is typically 20 to 30% too narrow, by our tests."], "caution": "Some of these results are doubtful; see the notes after them.", "values": {"trapping_energy_eV": 0.0}, "structure": {"cell": {"a": 3.111, "b": 10.277, "c": 10.363}, "sites": [["Ca", "4c", 0, 0.1121, 0.25], ["Sc", "8f", 0, 0.3663, 0.0724], ["O", "4a", 0, 0, 0], ["O", "4c", 0, 0.4505, 0.25], ["O", "8f", 0, 0.2657, 0.61]], "relaxed_in": "r²SCAN", "starting_structure": "a calculated one from the Alexandria database"}, "ground_state": {"method": "r²SCAN", "program": "our DFT code", "energy_above_hull_meV_per_atom": 16, "magnetic_order": "none"}, "notes_on_the_results": {"notes": ["The supercell has 98 atoms, and its images lie 10.3 Å apart. In that cell, at one mean-value k-point, away from Γ, VASP relaxed two starting distortions with PBEsol, in which none bound the electron, and then the likeliest of them with r²SCAN. In r²SCAN, at that k-point, the undistorted cell's lowest empty orbital is 89% on Sc and 7% on Ca, counting only what lies within spheres about the atoms, which would miss much of it if it is s-like.", "No self-trapped electron was found. Held on and around one Sc (one with 6 O neighbours), it costs 0.00 eV more than a free electron at the conduction-band bottom, and is on the verge of spreading out. So the trapping energy is given as 0, though that cost is within this method's error. A large polaron, wider than the cell, isn't ruled out.", "The remaining notes are on the crystal's structure and ground state.", "The crystal lies 16 meV per atom above another structure of this formula, a measured one (COD 1528585) in space group Pnma."]}, "run_times": {"this_property": ["Our DFT code, r²SCAN single point (14 atoms, 80 k-points): 13 s on 4 vCPUs (AMD EPYC).", "Our DFT code, r²SCAN DFPT Γ-point phonons, permittivity and Born charges with their ground state (14 atoms, 80 k-points, further k-points of its own for the field's response): 26 s on 16 vCPUs (AMD EPYC).", "pydefect, finite-size charge corrections, 3 runs: 4 to 5 s each on 4 vCPUs (AMD EPYC), summing to 14 s."]}}